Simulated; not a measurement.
{"what": "the O 1s, Hf 4f and Zr 3d XPS lines at a defect", "defect": "interstitial H", "place": "4.1 Å into the orthorhombic Hf₀.₅Zr₀.₅O₂ from interface 2, orthorhombic Hf₀.₅Zr₀.₅O₂(100) over amorphous SiO₂", "stack": "orthorhombic Hf₀.₅Zr₀.₅O₂(100) on amorphous SiO₂", "series": ["XPS lines: interstitial H in a stack of orthorhombic Hf₀.₅Zr₀.₅O₂(100) on amorphous SiO₂, by its depth at interface 2, orthorhombic Hf₀.₅Zr₀.₅O₂(100) over amorphous SiO₂"], "model": "The clean cell has 261 atoms and is 11.3 × 11.3 Å in the plane. It repeats 13 Å of orthorhombic Hf₀.₅Zr₀.₅O₂ and 13 Å of amorphous SiO₂, with no vacuum. The periodic stack has 13 Å of orthorhombic Hf₀.₅Zr₀.₅O₂(100), at its own lattice, and 13 Å of amorphous SiO₂, with two abrupt interfaces and no hydrogen. The crystal's longest axis is normal to the interfaces, so it is polarised along them, and not across them. The glass was melted and quenched between the crystal's faces, with springs to keep the crystal whole, on the learned potential NEP89, and then annealed on the learned potential PET-MAD, while a restraint kept the layers from polarising along the normal. This one was chosen from 8 that r²SCAN relaxed, by their energies, gaps, built-in fields and odd coordinations. It was made with Hf, of which Zr then replaced half, in an ordered pattern. r²SCAN aged it by keeping whichever of 252 local disturbances lowered it, and relaxed its atoms and its period. It is one model of many possible local structures.", "method": "XPS binding energies by ΔSCF in VASP 6.6.1, with plane waves to 420 eV and PAW potentials, in the screened hybrid HSE06, the meta-GGA r²SCAN and the GGA PBEsol, each self-consistent. A binding energy is the total energy with one core electron taken from one atom, less the ground state's, with the atoms held. The valence electrons relax about the hole. The hole is spherical and has no spin, and the other core electrons are frozen, so there are no multiplets, spin–orbit splittings, satellites or widths. The structures were relaxed beforehand in our DFT code's HSE06. The runs have the one k-point (¼, ¼, ¼). The electron leaves the cell, and the hole's periodic images are removed by this study's own solution of Komsa and Pasquarello's model, with the layers' calculated optical permittivities. That leaves a lone hole at its nearest interface, with the thick layer on each side going on for ever, and with any layer of under 8.5 Å between them as it is. No layer has free carriers. The defect has the lowest form that a search found near its site, from starts that were built by rule or proposed by learned potentials. It's named as it was built, and its bonds show what it became. Only a few of the added and near atoms have a hole. Most near ones were picked for a bond to an added atom or for the largest change of their potential in our DFT code, so they aren't typical. Each charge has the spin that a search for lower electronic states found in our DFT code, and keeps it with the hole. Of the charges that stayed at the defect, those given are up to three that HSE06 has lowest as the Fermi level crosses the gap of orthorhombic Hf₀.₅Zr₀.₅O₂, with the one at its top, and the neutral one of a bare O vacancy. None under −4 was tried, and those over +4 only for some impurities and added protons. The defect's own images are removed by that model too, with static permittivities, and its cell is lined up with the clean stack at the far atoms. The PAW files are H, Hf_sv_GW, O, Si_GW and Zr_sv. VASP's warning from BRMIX comes once, as a charged cell's run starts from neutral atoms' densities, and is harmless there. Where mixing didn't settle, a run went on by direct minimisation, and any error from FEXCP is that first try's.", "known_errors": "Against measurements, this study's HSE06 values (r²SCAN's at metals) were off on average by 0.32 eV (28.4%) in 55 shifts of atoms at interfaces or defects (with the right sign in 50 of the 51 of 0.3 eV or more), 0.33 eV (12.1%) in 16 shifts between layers (with the right sign in 16 of the 16 of 0.3 eV or more) and 0.42 eV (42% of a typical shift of 1 eV) in 38 lines counted from another element's or from a metal's Fermi level. Our marks are 25% with nine right signs in ten for each of the first two groups, and 0.5 eV for the third. By those, the first misses. Without GeO₂'s values, whose miss led us to change Ge's PAW file, the first group was 0.29 eV (26.6%) off, and the first misses. 49 more measured values have no calculated one. A measured peak's assignment to a bonding is itself often inferred, and some were measured on another shell, as Ga's and Ge's 3d. Of the shifts in the first two groups, O's 12 were 0.50 eV (32.1%) off. As a test of the frozen core, HSE06's shifts between gas molecules were set against all-electron ΔSCF in PySCF: O 1s was, on average over 15 shifts, 0.02 eV (1%) off; Hf 4f was, on average over 3 shifts, 0.29 eV (21%) too large; Zr 3d was, in one shift, 0.09 eV (4%) too large. In r²SCAN, a cell of twice the area moved six shifts in three clean stacks by up to 0.04 eV (4% of a shift of 1 eV), and a 4 × 4 mesh of k-points by up to 0.01. A shift between two layers includes this model's interface dipole. Its error can only be judged from the band offsets, which have the functional's own error too. Over this study's defects the size checks average 0.02, 0.03 and 0.07 eV at charges 0, ±1 and ±2 (about 9, 3 and 6% of the initial-state changes), though far-reaching forms have none. At ±3 and ±4, where few have one, the correction for the defect's images averages 0.4 eV (25%). No higher charge has one, so those are the least sure. ", "conventions": "A shift is positive where the binding energy is higher, and counts from a layer's mean line in the clean stack: O 1s, Hf 4f and Zr 3d from that of the orthorhombic Hf₀.₅Zr₀.₅O₂. A mean line is that of the layer's regular inner atoms, with their mean initial state and the mean screening of up to three of them. A shift's initial-state part is that of the core's Kohn–Sham level in the ground state, and its final-state part is the rest, which comes from how the hole is screened. Each binding energy is calculated as a difference from the same line in a gas, and put on an absolute scale by the measured O 1s at 539.9 eV in H₂O (as given in Huang, J. Chem. Theory Comput., 20, 7990, 2024). A shift uses no measured value. The valence edge of orthorhombic Hf₀.₅Zr₀.₅O₂ is its bulk's, at the layer's middle in the clean stack, in each functional's own bands, and a crystal's includes spin–orbit coupling. Its distance from this cell's last filled level is our DFT code's, with r²SCAN's for PBEsol. A measurement from the Fermi level is higher by that level's height over the edge. An IAO charge is an atom's charge in our DFT code's intrinsic atomic orbitals, in HSE06, without the hole. Atoms keep their numbers in the clean stack. A depth counts from the plane that divides two layers, which an interface's own atoms can lie on either side of. Interface 1 is orthorhombic Hf₀.₅Zr₀.₅O₂(100) under amorphous SiO₂. Interface 2 is orthorhombic Hf₀.₅Zr₀.₅O₂(100) over amorphous SiO₂. Added atoms follow the last. A change is an atom's binding energy with the defect, less its own in the clean stack. Places in Å count from the defect's centre, with z across the layers. A size check is what a cell of twice the area, relaxed again, would add to a line's initial-state part, going by the potential at that atom in our DFT code's HSE06. The values don't include it.", "mean_lines_of_the_clean_stack": [{"line": "Hf 4f", "layer": "orthorhombic Hf₀.₅Zr₀.₅O₂", "inner_atoms": 15, "of_which_a_hole_counts_in_the_mean": 3, "shift_eV": "the zero", "Hf 4f binding energy from the valence edge of orthorhombic Hf₀.₅Zr₀.₅O₂, less that of gaseous HfF₄ from the vacuum, eV": {"HSE06": -11.66, "r²SCAN": -10.88, "PBEsol": -10.62}, "standard_deviation_of_their_initial_state_shifts_in_PBEsol_eV": 0.1, "slope_of_the_layer's_initial_state_shifts_along_z_in_PBEsol_eV_per_nm": 0.14, "part of the line that is screening by the other layers, in the continuum model, eV": 0.06}, {"line": "Zr 3d", "layer": "orthorhombic Hf₀.₅Zr₀.₅O₂", "inner_atoms": 15, "of_which_a_hole_counts_in_the_mean": 3, "shift_eV": "the zero", "Zr 3d binding energy from the valence edge of orthorhombic Hf₀.₅Zr₀.₅O₂, less that of gaseous ZrF₄ from the vacuum, eV": {"HSE06": -11.93, "r²SCAN": -11.14, "PBEsol": -10.85}, "standard_deviation_of_their_initial_state_shifts_in_PBEsol_eV": 0.07, "slope_of_the_layer's_initial_state_shifts_along_z_in_PBEsol_eV_per_nm": 0.14, "part of the line that is screening by the other layers, in the continuum model, eV": 0.05}, {"line": "O 1s", "layer": "orthorhombic Hf₀.₅Zr₀.₅O₂", "inner_atoms": 46, "of_which_a_hole_counts_in_the_mean": 3, "shift_eV": "the zero", "O 1s binding energy from the valence edge of orthorhombic Hf₀.₅Zr₀.₅O₂, eV": {"HSE06": 527.29, "r²SCAN": 527.99, "PBEsol": 528.4}, "standard_deviation_of_their_initial_state_shifts_in_PBEsol_eV": 0.2, "slope_of_the_layer's_initial_state_shifts_along_z_in_PBEsol_eV_per_nm": 0.14, "part of the line that is screening by the other layers, in the continuum model, eV": 0.05}, {"line": "O 1s", "layer": "amorphous SiO₂", "inner_atoms": 40, "of_which_a_hole_counts_in_the_mean": 3, "shift_eV": {"HSE06": 1.84, "r²SCAN": 1.93, "PBEsol": 1.84}, "O 1s binding energy from the valence edge of orthorhombic Hf₀.₅Zr₀.₅O₂, eV": {"HSE06": 529.13, "r²SCAN": 529.92, "PBEsol": 530.24}, "standard_deviation_of_their_initial_state_shifts_in_PBEsol_eV": 0.16, "slope_of_the_layer's_initial_state_shifts_along_z_in_PBEsol_eV_per_nm": -0.28, "part of the line that is screening by the other layers, in the continuum model, eV": -0.11}], "the_same_atoms_in_the_clean_stack": [{"atom": "O91", "place": "3.0 Å into the orthorhombic Hf₀.₅Zr₀.₅O₂ from interface 2", "bonds_angstrom": {"Hf20": 2.005, "Zr13": 2.051, "Hf9": 2.508}, "bond_angles_degrees": [111, 121, 127], "iao_charge": -0.78, "O 1s shift, eV": {"HSE06": -0.66, "r²SCAN": -0.62, "PBEsol": -0.59}, "parts_of_PBEsol's_shift_eV": {"initial_state": -0.51, "final_state": -0.08}}, {"atom": "Hf16", "place": "4.0 Å into the orthorhombic Hf₀.₅Zr₀.₅O₂ from interface 2", "bonds_angstrom": {"O95": 2.027, "O53": 2.086, "O85": 2.114, "O108": 2.129, "O78": 2.197, "O116": 2.22, "O69": 2.237}, "iao_charge": 1.51, "Hf 4f shift, eV": {"HSE06": -0.08, "r²SCAN": -0.08, "PBEsol": -0.07}, "parts_of_PBEsol's_shift_eV": {"initial_state": -0.1, "final_state": 0.03}}, {"atom": "Zr14", "place": "3.6 Å into the orthorhombic Hf₀.₅Zr₀.₅O₂ from interface 2", "bonds_angstrom": {"O102": 2.065, "O88": 2.073, "O114": 2.137, "O123": 2.141, "O76": 2.153, "O95": 2.189, "O62": 2.375}, "iao_charge": 1.63, "Zr 3d shift, eV": {"HSE06": -0.09, "r²SCAN": -0.08, "PBEsol": -0.07}, "parts_of_PBEsol's_shift_eV": {"initial_state": -0.1, "final_state": 0.03}}, {"atom": "Zr25", "place": "6.3 Å into the orthorhombic Hf₀.₅Zr₀.₅O₂ from interface 2", "bonds_angstrom": {"O55": 2.037, "O65": 2.117, "O88": 2.13, "O67": 2.131, "O53": 2.17, "O78": 2.245, "O79": 2.255}, "iao_charge": 1.61, "Zr 3d shift, eV": {"HSE06": -0.01, "r²SCAN": -0.01, "PBEsol": -0.01}, "parts_of_PBEsol's_shift_eV": {"initial_state": -0.01, "final_state": 0.0}}], "with_the_defect": [{"charge": "+1", "net_spin_moment_mu_B": 0, "Fermi levels at which our DFT code's HSE06 has it lowest of the charges that stayed at the defect, in eV over the valence edge of orthorhombic Hf₀.₅Zr₀.₅O₂ where that layer comes nearest, in a gap of 5.57 eV": [0.0, 4.2], "place": "2.2 Å into the orthorhombic Hf₀.₅Zr₀.₅O₂ from interface 2", "new_bonds_angstrom": {"O91–H262": 0.97}, "broken_bonds_angstrom": {"Hf9–O91": 3.01}, "atoms_with_a_hole": [{"atom": "O91", "which": "bonded to the added H", "place": "3.2 Å into the orthorhombic Hf₀.₅Zr₀.₅O₂ from interface 2", "bonds_angstrom": {"H262": 0.972, "Hf20": 2.08, "Zr13": 2.196}, "bond_angles_degrees": [104, 111, 126], "iao_charge": -0.76, "O 1s shift, eV": {"HSE06": 1.43, "r²SCAN": 1.44, "PBEsol": 1.26}, "parts_of_PBEsol's_shift_eV": {"initial_state": 0.56, "final_state": 0.7}, "change_eV": {"HSE06": 2.1, "r²SCAN": 2.05, "PBEsol": 1.86}, "parts_of_PBEsol's_change_eV": {"initial_state": 1.07, "final_state": 0.79}, "size_check_eV": 0.01}, {"atom": "Hf16", "which": "6.2 Å from the defect's centre", "place": "4.0 Å into the orthorhombic Hf₀.₅Zr₀.₅O₂ from interface 2", "bonds_angstrom": {"O95": 2.04, "O53": 2.075, "O85": 2.117, "O108": 2.133, "O78": 2.192, "O116": 2.212, "O69": 2.227}, "iao_charge": 1.51, "Hf 4f shift, eV": {"HSE06": 0.05, "r²SCAN": 0.04, "PBEsol": 0.03}, "parts_of_PBEsol's_shift_eV": {"initial_state": 0.01, "final_state": 0.02}, "change_eV": {"HSE06": 0.13, "r²SCAN": 0.12, "PBEsol": 0.1}, "parts_of_PBEsol's_change_eV": {"initial_state": 0.11, "final_state": -0.01}, "size_check_eV": -0.01}, {"atom": "Zr14", "which": "3.8 Å from the defect's centre", "place": "3.6 Å into the orthorhombic Hf₀.₅Zr₀.₅O₂ from interface 2", "bonds_angstrom": {"O88": 2.088, "O102": 2.106, "O114": 2.139, "O123": 2.143, "O76": 2.16, "O95": 2.195, "O62": 2.319}, "iao_charge": 1.64, "Zr 3d shift, eV": {"HSE06": 0.17, "r²SCAN": 0.17, "PBEsol": 0.15}, "parts_of_PBEsol's_shift_eV": {"initial_state": 0.15, "final_state": 0.0}, "change_eV": {"HSE06": 0.26, "r²SCAN": 0.25, "PBEsol": 0.22}, "parts_of_PBEsol's_change_eV": {"initial_state": 0.25, "final_state": -0.03}, "size_check_eV": 0.0}, {"atom": "Zr25", "which": "5.4 Å from the defect's centre", "place": "6.3 Å into the orthorhombic Hf₀.₅Zr₀.₅O₂ from interface 2", "bonds_angstrom": {"O55": 2.029, "O67": 2.114, "O65": 2.138, "O88": 2.147, "O53": 2.163, "O78": 2.251, "O79": 2.263}, "iao_charge": 1.62, "Zr 3d shift, eV": {"HSE06": 0.15, "r²SCAN": 0.14, "PBEsol": 0.13}, "parts_of_PBEsol's_shift_eV": {"initial_state": 0.14, "final_state": -0.01}, "change_eV": {"HSE06": 0.16, "r²SCAN": 0.15, "PBEsol": 0.13}, "parts_of_PBEsol's_change_eV": {"initial_state": 0.15, "final_state": -0.02}, "size_check_eV": 0.0}], "near_atoms_angstrom": {"H262": [0.0, 0.0, 0.0], "O91": [0.21, -0.1, 0.94], "O248": [-0.19, -0.08, -1.75], "O113": [-1.75, 1.5, 0.29], "Hf20": [-1.63, 0.01, 1.89], "Hf9": [0.88, -1.88, -1.4], "O122": [1.55, 2.03, -0.38], "O123": [-0.83, -2.43, -0.38], "O112": [2.53, -0.75, 0.21], "Zr4": [-0.26, 2.33, -1.25], "Zr13": [2.02, 1.03, 1.48], "Si170": [-1.51, 0.12, -2.72], "O104": [-3.06, -0.7, 0.52], "O102": [1.46, -3.02, 0.34], "O200": [-2.03, 1.58, -2.22], "O87": [0.84, 2.45, 2.27], "O88": [-1.51, -2.11, 2.28], "Zr14": [-0.3, -3.55, 1.37], "Zr25": [-2.68, -2.3, 4.07], "Hf16": [-3.76, -4.6, 1.81]}, "PBEsol's initial-state changes of the near atoms' lines, with no hole, eV": {"O91 1s": 1.07, "O248 1s": 0.54, "O113 1s": 0.22, "Hf20 4f": 0.18, "Hf9 4f": 0.05, "O122 1s": 0.18, "O123 1s": 0.24, "O112 1s": 0.09, "Zr4 3d": 0.17, "Zr13 3d": 0.22, "Si170 2p": 0.33, "O104 1s": 0.17, "O102 1s": 0.24, "O200 1s": 0.33, "O87 1s": 0.11, "O88 1s": 0.11}}, {"charge": "−1", "net_spin_moment_mu_B": 0, "Fermi levels at which our DFT code's HSE06 has it lowest of the charges that stayed at the defect, in eV over the valence edge of orthorhombic Hf₀.₅Zr₀.₅O₂ where that layer comes nearest, in a gap of 5.57 eV": [4.21, 5.57], "place": "4.1 Å into the orthorhombic Hf₀.₅Zr₀.₅O₂ from interface 2", "new_bonds_angstrom": {"Zr14–H262": 2.15, "Hf16–H262": 1.98, "Zr25–H262": 2.15, "Hf29–O88": 2.42}, "atoms_with_a_hole": [{"atom": "O91", "which": "4.2 Å from the defect's centre", "place": "2.9 Å into the orthorhombic Hf₀.₅Zr₀.₅O₂ from interface 2", "bonds_angstrom": {"Hf20": 2.016, "Zr13": 2.052, "Hf9": 2.37}, "bond_angles_degrees": [114, 118, 128], "iao_charge": -0.77, "O 1s shift, eV": {"HSE06": -0.73, "r²SCAN": -0.68, "PBEsol": -0.63}, "parts_of_PBEsol's_shift_eV": {"initial_state": -0.61, "final_state": -0.02}, "change_eV": {"HSE06": -0.06, "r²SCAN": -0.06, "PBEsol": -0.04}, "parts_of_PBEsol's_change_eV": {"initial_state": -0.1, "final_state": 0.06}, "size_check_eV": 0.0}, {"atom": "Hf16", "which": "bonded to the added H", "place": "4.0 Å into the orthorhombic Hf₀.₅Zr₀.₅O₂ from interface 2", "bonds_angstrom": {"H262": 1.976, "O95": 2.059, "O53": 2.106, "O108": 2.154, "O85": 2.179, "O116": 2.234, "O78": 2.236, "O69": 2.264}, "iao_charge": 1.41, "Hf 4f shift, eV": {"HSE06": -0.48, "r²SCAN": -0.44, "PBEsol": -0.41}, "parts_of_PBEsol's_shift_eV": {"initial_state": -0.33, "final_state": -0.08}, "change_eV": {"HSE06": -0.4, "r²SCAN": -0.37, "PBEsol": -0.34}, "parts_of_PBEsol's_change_eV": {"initial_state": -0.23, "final_state": -0.11}, "size_check_eV": 0.01}, {"atom": "Zr14", "which": "bonded to the added H", "place": "3.6 Å into the orthorhombic Hf₀.₅Zr₀.₅O₂ from interface 2", "bonds_angstrom": {"O123": 2.092, "O102": 2.101, "O114": 2.119, "H262": 2.151, "O88": 2.159, "O76": 2.181, "O95": 2.192, "O62": 2.644}, "iao_charge": 1.6, "Zr 3d shift, eV": {"HSE06": -0.27, "r²SCAN": -0.25, "PBEsol": -0.24}, "parts_of_PBEsol's_shift_eV": {"initial_state": -0.14, "final_state": -0.1}, "change_eV": {"HSE06": -0.18, "r²SCAN": -0.17, "PBEsol": -0.17}, "parts_of_PBEsol's_change_eV": {"initial_state": -0.04, "final_state": -0.13}, "size_check_eV": 0.02}, {"atom": "Zr25", "which": "bonded to the added H", "place": "6.1 Å into the orthorhombic Hf₀.₅Zr₀.₅O₂ from interface 2", "bonds_angstrom": {"O55": 2.055, "O65": 2.1, "O53": 2.128, "H262": 2.15, "O67": 2.196, "O88": 2.244, "O78": 2.246, "O79": 2.394}, "iao_charge": 1.57, "Zr 3d shift, eV": {"HSE06": -0.16, "r²SCAN": -0.14, "PBEsol": -0.15}, "parts_of_PBEsol's_shift_eV": {"initial_state": 0.0, "final_state": -0.15}, "change_eV": {"HSE06": -0.14, "r²SCAN": -0.13, "PBEsol": -0.14}, "parts_of_PBEsol's_change_eV": {"initial_state": 0.0, "final_state": -0.14}, "size_check_eV": -0.02}], "near_atoms_angstrom": {"H262": [0.0, 0.0, 0.0], "Hf16": [-1.22, -1.55, -0.09], "O88": [1.6, 1.17, 0.73], "Zr25": [-0.14, 0.65, 2.04], "Zr14": [2.02, -0.58, -0.46], "O53": [-0.15, -1.45, 1.72], "O78": [-2.08, 0.22, 0.99], "O116": [-1.7, 0.05, -1.58], "O95": [0.46, -1.94, -1.2], "O123": [1.52, 0.58, -2.13], "O104": [-0.49, 2.34, -1.39], "O65": [-0.76, 2.44, 1.13], "Zr11": [-2.28, 1.8, -0.38], "Zr5": [-0.31, 0.73, -2.92], "Hf20": [1.06, 3.04, -0.09], "O76": [2.46, -2.04, 1.1], "O55": [1.61, 0.58, 3.12], "O91": [2.77, 2.92, -1.15]}, "PBEsol's initial-state changes of the near atoms' lines, with no hole, eV": {"Hf16 4f": -0.23, "O88 1s": -0.14, "Zr25 3d": 0.0, "Zr14 3d": -0.04, "O53 1s": -0.02, "O78 1s": -0.2, "O116 1s": -0.1, "O95 1s": -0.05, "O123 1s": -0.01, "O104 1s": -0.11, "O65 1s": 0.02, "Zr11 3d": -0.12, "Zr5 3d": -0.1, "Hf20 4f": -0.05, "O76 1s": -0.22, "O55 1s": -0.14}}], "agreement_of_the_functionals_on_the_changes": {"margin": 0.1, "all methods": {"on_each_atom's_sign": {"agree": 6, "disagree": 0, "too_close_to_tell": 2}, "on_each_pair's_order": {"agree": 24, "disagree": 0, "too_close_to_tell": 4}}, "r²SCAN against HSE06": {"on_each_atom's_sign": {"agree": 7, "disagree": 0, "too_close_to_tell": 1}, "on_each_pair's_order": {"agree": 24, "disagree": 0, "too_close_to_tell": 4}, "mean_difference": -0.00375, "mean_absolute_difference_as_percent_of_the_mean_size": 3.8, "mean_absolute_difference_in_changes_between_atoms_as_percent_of_their_mean_size": 3.5}, "PBEsol against HSE06": {"on_each_atom's_sign": {"agree": 6, "disagree": 0, "too_close_to_tell": 2}, "on_each_pair's_order": {"agree": 24, "disagree": 0, "too_close_to_tell": 4}, "mean_difference": -0.0312, "mean_absolute_difference_as_percent_of_the_mean_size": 12.5, "mean_absolute_difference_in_changes_between_atoms_as_percent_of_their_mean_size": 12.3}}, "median minutes for one hole on 32 CPUs, with each functional starting from the last one's orbitals": {"PBEsol": 7.1, "r²SCAN": 7.5, "HSE06": 40.4}, "run_times": ["single points of the ground state in VASP, in PBEsol, then r²SCAN, then HSE06, 3 runs (261 to 262 atoms): 5,202 to 6,824 s each on 32 vCPUs (AMD EPYC, Intel Xeon).", "single points with a core hole in VASP, in PBEsol, then r²SCAN, then HSE06, 23 runs (261 to 262 atoms): 2,379 to 5,357 s each on 32 vCPUs (AMD EPYC, Intel Xeon)."]}